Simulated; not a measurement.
{"formula": "LaMgCuIn", "space_group": "F-43m", "property": "orbital make-up of the electronic states", "method": {"name": "r²SCAN, with Löwdin's projections of the states", "program": "our DFT code", "known_error": "In our tests on 61 crystals, our DFT code and VASP agreed within 0.05 eV on a centre and 1 point on a share nine times in ten, but another choice of orbitals often changes a share by 10 to 60% of itself, and typically moves a centre by 0.1 eV, or by 0.3 for an early metal's d and 0.7 for a metal's p."}, "notes": ["Our DFT code projects the states on free atoms' orbitals, made orthogonal by Löwdin's method, and our own script averages over energy, so counts and shares are approximate.", "A shell's centre is the mean energy of the middle 80% of its filled states, over all its element's atoms, and its marks are the means around their 10% and 90% points. Its count includes its share of the bonds, so a formally empty shell has one too.", "Energies are from the Fermi level, and states are counted down to −12 eV, or −17 for La 5d, In 5s and In 5p. A shell may have gaps between its marks, so its centre is a mean and needn't be a level. Weight in a distant band can pull a mark far out, and the centre too.", "Densities of states are of both spins, and are converged to about 5%, except beside narrow peaks and in dips. Those at the Fermi level are averaged over about 0.1 eV, so beside a steep edge they take in its tail.", "The rest of the states lies in shells that aren't named, such as most elements' outer s, or in no orbital, as between the atoms. Most metals' empty p shells aren't projected on, so their neighbours' counts and shares take in part of that weight.", "The d shell of La is wide enough to take in part of the neighbours' states, so its weight in the filled states and at the Fermi level can be too high.", "The f shell of La is empty in the free atom, so its count is mixed in from other states, and its weight in the filled states and at the Fermi level depends much on the projection.", "These states are calculated without spin–orbit coupling, which would split In 5p."], "values": {"filled_shells": {"La 5d": {"electrons_per_atom": 2.8, "centre_eV": -2.16, "lower_mark_eV": -4.8, "upper_mark_eV": -0.6}, "La 4f": {"electrons_per_atom": 0.1, "centre_eV": -1.4, "lower_mark_eV": -3.1, "upper_mark_eV": -0.2}, "Cu 3d": {"electrons_per_atom": 9.8, "centre_eV": -2.7, "lower_mark_eV": -3.0, "upper_mark_eV": -2.3}, "In 5s": {"electrons_per_atom": 1.3, "centre_eV": -5.64, "lower_mark_eV": -6.7, "upper_mark_eV": -3.0}, "In 5p": {"electrons_per_atom": 2.5, "centre_eV": -1.96, "lower_mark_eV": -4.0, "upper_mark_eV": -0.5}}, "states_at_the_fermi_level_per_eV_per_atom": 0.41, "mean_states_per_eV_per_atom_in_ranges_from_the_fermi_level": {"−1.5 to 0 eV": 0.55, "−0.3 to 0 eV": 0.35, "0 to 0.3 eV": 0.5, "0 to 1.5 eV": 0.5}, "shares_at_the_fermi_level_percent": {"La 5d": 40, "In 5p": 28, "La 4f": 6, "Cu 3d": 5, "In 5s": 1, "the rest": 19}, "states_at_the_fermi_level_per_eV_per_atom_of_its_element": {"La 5d": 0.66, "La 4f": 0.1, "Cu 3d": 0.077, "In 5s": 0.017, "In 5p": 0.46}}, "structure": {"cell": {"a": 7.219}, "sites": [["La", "4a", 0, 0, 0], ["Mg", "4b", 0.5, 0.5, 0.5], ["Cu", "4c", 0.25, 0.25, 0.25], ["In", "4d", 0.75, 0.75, 0.75]], "relaxed_in": "r²SCAN", "starting_structure": "a calculated one from the Alexandria database"}, "ground_state": {"method": "r²SCAN", "program": "our DFT code", "energy_above_hull_meV_per_atom": 138, "magnetic_order": "none"}, "notes_on_the_results": {"notes": ["Within 1.5 eV of the Fermi level the density of states, per eV and atom and averaged over about 0.1 eV, is highest (1.09) at −1.00 eV. It stays above half of that from −1.53 to −0.78 eV, which reaches beyond those 1.5 eV. Within 1.5 eV of the Fermi level it is lowest (0.25) at +0.60 eV."]}, "run_times": {"this_property": ["Our DFT code, r²SCAN single point with density of states (4 atoms, 9×9×9 k-mesh, 16×16×16 k-mesh for the density of states): 47 s on 4 vCPUs (Intel Xeon)."]}}